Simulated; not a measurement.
{"formula": "Au2SnBi", "space_group": "R-3m", "property": "relaxed structure and formation energy", "method": {"name": "r²SCAN", "program": "dft", "known_error": "On compounds other than oxides and halides in our tests, it missed measured formation enthalpies by 0.06 eV per atom and volumes by 1.6% on average. Its competing phases and elements may have used any of our builds. Put on one zero, their energies agreed within 0.13 meV per atom in nine of ten, but about one magnetic run in fifty ended in another state."}, "notes": ["A learned potential took the relaxation's first steps, and DFT finished it. No distortion of lower symmetry was looked for, except any that an order of spins or orbitals brings, so the crystal may be unstable against one.", "The values with spin–orbit coupling rest on a further run, with no atom moved. All the others leave it out. In our tests on four compounds of Pb, formation energies lay 0.12 eV per atom below measured enthalpies on average without the coupling, and 0.03 below with it.", "The hull is built from a list of measured and predicted phases of these elements, in the same method. Most of those were relaxed by a learned potential and then loosely by DFT, which in a few left the potential's cell as it was.", "In our tests the cohesive energies of 22 transition metals missed by 0.4 eV per atom on average, and a compound carries its elements' errors in proportion.", "Without spin–orbit coupling, which lowers free atoms of Tl, Pb, Bi and Po, the cohesive energy is too high.", "The states at the Fermi level are averaged over about 0.1 eV.", "The formation energy is relative to fcc Au, grey Sn and rhombohedral Bi.", "r²SCAN puts grey tin, the reference for Sn, about 0.1 eV per atom too far below white tin, the metal (against the real difference in Mehl et al., arXiv:2010.07168). So a metal's formation energy can be about 0.1 eV too high for each Sn atom, as our fit to measured intermetallics also finds, with a wide scatter. That changes its energy above the hull only where elemental Sn is a competing phase."], "values": {"formation_energy_eV_per_atom": -0.038, "energy_above_hull_meV_per_atom": 37, "cohesive_energy_eV_per_atom": 3.13, "band_gap_eV": 0.0, "states_at_fermi_level_per_eV_per_atom": 0.43, "unenhanced_sommerfeld_coefficient_mJ_per_K2_per_mol_of_atoms": 1.01, "density_g_per_cm3": 12.39, "volume_Å3_per_atom": 24.17, "magnetic_order": "none", "formation_energy_with_spin_orbit_eV_per_atom": -0.016, "band_gap_with_spin_orbit_eV": 0.0, "states_at_fermi_level_with_spin_orbit_per_eV_per_atom": 0.44, "dimensions_of_bonding": 3, "is_polar": false, "nearest_neighbours_Å": {"Au–Sn": 2.82, "Au–Bi": 2.96}, "neighbours": {"Au": "3 Sn at 2.82 Å and 3 Bi at 2.96 Å", "Sn": "6 Au at 2.82 Å [octahedron, angles 87 to 93°]", "Bi": "6 Au at 2.96 Å [octahedron]"}, "shortest_distances_of_other_pairs_Å": {"Au–Au": 3.87}, "lowest_mixture_of_other_formulas": [{"formula": "Au3SnBi2", "space_group": "Cmcm", "share_of_atoms": 0.75, "formation_energy_eV_per_atom": -0.056, "structure_is_from": "Alexandria"}, {"formula": "AuSn", "space_group": "P6_3/mmc", "share_of_atoms": 0.25, "formation_energy_eV_per_atom": -0.13, "structure_is_from": "the Materials Project"}], "energy_above_that_mixture_meV_per_atom": 37}, "structure": {"cell": {"a": 4.114, "c": 19.795}, "sites": [["Au", "6c", 0, 0, 0.2561], ["Sn", "3a", 0, 0, 0], ["Bi", "3b", 0, 0, 0.5]], "relaxed_in": "r²SCAN", "before_relaxation": {"source": "a calculated one from the Alexandria database", "space_group": "R-3m", "cell": {"a": 4.245, "c": 19.181}, "sites": [["Au", "6c", 0, 0, 0.2564], ["Sn", "3a", 0, 0, 0], ["Bi", "3b", 0, 0, 0.5]]}}, "notes_on_the_results": {"notes": ["Another structure of this formula, one from Alexandria in space group Pmmn, lies 37 meV per atom below the crystal. That structure has a formation energy of −0.075 eV per atom and 24.3 Å³ per atom, and is listed with 8 atoms in its primitive cell. On its own mesh of k-points, that structure's gap is zero in r²SCAN.", "No lower state came from starting with parallel or opposed spins."]}, "run_times": {"relaxation_and_ground_state": ["The learned potential PET-MAD, first guess at the structure, which DFT may not use (4 atoms): 12 s on 4 vCPUs (Intel Xeon).", "r²SCAN single point, 6 runs: from 6 s (4 atoms, 392 k-points, light settings) to 16 s (8 atoms, 196 k-points, spin-polarised, light settings) on 4 vCPUs (Intel Xeon), summing to 57 s.", "r²SCAN single point, 2 runs (8 atoms, 196 k-points, spin-polarised, light settings): 7 to 10 s each on 16 vCPUs (Intel Xeon).", "r²SCAN relaxation (4 atoms, 500 k-points, 7 steps): 19 s on 4 vCPUs (Intel Xeon).", "r²SCAN relaxation (4 atoms, 2,048 k-points, 5 steps): 10 s on 16 vCPUs (Intel Xeon).", "r²SCAN single point with band energies (4 atoms, 500 k-points, bands at 213 k-points): 13 s on 4 vCPUs (Intel Xeon).", "r²SCAN single point with density of states (4 atoms, 1,372 k-points): 18 s on 4 vCPUs (Intel Xeon).", "r²SCAN+SOC single point with density of states (4 atoms, 1,372 k-points): 26 s on 16 vCPUs (Intel Xeon).", "Together these used 22 vCPU-minutes."]}}